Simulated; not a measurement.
{"formula": "C11H8Cl4N3ORe", "space_group": "P-1", "property": "relaxed structure and formation energy", "method": {"name": "r²SCAN+rVV10", "program": "dft", "known_error": "On molecular and organic crystals with hydrogen in our tests, none with a Hubbard U, it put 14 formation energies 0.1 eV per atom below their measured enthalpies, and made volumes 5% too small, on average. Its competing phases and elements may have used any of our builds. Put on one zero, their energies agreed within 0.13 meV per atom in nine of ten, but about one magnetic run in fifty ended in another state."}, "notes": ["The values with spin–orbit coupling rest on a further run, with no atom moved. All the others leave it out.", "The hull is built from a list of measured and predicted phases of these elements, in the same method. Most of those were relaxed by a learned potential and then loosely by DFT, which in a few left the potential's cell as it was.", "In our tests the cohesive energies of 22 transition metals missed by 0.4 eV per atom on average, and a compound carries its elements' errors in proportion.", "The formation energy leaves out zero-point energy, which matters with so much hydrogen.", "The cohesive energy is relative to free atoms, and not to free molecules.", "An organic compound can lie far above the hull and still keep, since its bonds change only over high barriers.", "The groups are judged by their atoms' distances, and leave out bonds to metals.", "A label such as C1 counts that element's sites, in the structure's order.", "The formation energy is relative to hcp Re, graphite, O₂ molecules, N₂ molecules, H₂ molecules and Cl₂ molecules.", "Our list of phases has no other structure of this formula, so none was compared."], "caution": "Some of these results are doubtful; see the notes after them.", "values": {"formation_energy_eV_per_atom": -0.193, "energy_above_hull_meV_per_atom": 297, "cohesive_energy_eV_per_atom": 4.98, "band_gap_eV": 1.23, "gap_is_direct": false, "least_direct_gap_eV": 1.29, "density_g_per_cm3": 2.5, "volume_Å3_per_atom": 12.49, "magnetic_order": "none", "formation_energy_with_spin_orbit_eV_per_atom": -0.191, "band_gap_with_spin_orbit_eV": 1.21, "least_direct_gap_with_spin_orbit_eV": 1.27, "covalent_groups_of_non_metals_per_formula_unit": {"C11H8ClN3": 1}, "dimensions_of_bonding": 0, "is_polar": false, "nearest_neighbours_Å": {"C–H": 1.08, "N–N": 1.29, "C–N": 1.34, "C–C": 1.38, "Re–O": 1.67, "C–Cl": 1.72, "Re–Cl": 2.32}, "neighbours": {"Re": "1 O at 1.67 Å, 2 N at 2.05 and 2.23 Å and 3 Cl (1 at 2.32, 1 at 2.34 and 1 at 2.37 Å) [ReON₂Cl₃ octahedron, uneven bonds, angles 71 to 107°; 1 more N at 2.97 Å]", "C1, C4, C5, C7, C9, C10 and C11": "1 H at 1.08 Å and 2 C at 1.38 to 1.40 Å (C–C–C 118 to 120°)", "C2": "2 C at 1.39 and 1.40 Å and 1 N at 1.43 Å", "C3": "2 N at 1.35 and 1.36 Å and 1 C at 1.39 Å", "C6": "1 H at 1.08 Å, 1 N at 1.34 Å and 1 C at 1.38 Å (N–C–C 122°)", "C8": "2 C at 1.39 Å (121° apart) and 1 Cl at 1.72 Å", "O": "1 Re at 1.67 Å", "N1": "1 N at 1.29 Å, 1 C at 1.43 Å (N–N–C 112°) and 1 Re at 2.05 Å", "N2": "1 N at 1.29 Å and 1 C at 1.36 Å (N–N–C 114°)", "N3": "2 C at 1.34 and 1.35 Å (118° apart) and 1 Re at 2.23 Å", "H1, H2, H3, H4, H5, H6, H7 and H8": "1 C at 1.08 Å", "Cl1, Cl2 and Cl3": "1 Re at 2.32 to 2.37 Å", "Cl4": "1 C at 1.72 Å"}, "lowest_mixture_of_other_formulas": [{"formula": "C", "share_of_atoms": 0.393}, {"formula": "(NH4)2ReCl6", "space_group": "Fm-3m", "share_of_atoms": 0.304, "formation_energy_eV_per_atom": -0.813, "structure_is_from": "the Materials Project"}, {"formula": "NH4Cl", "space_group": "P-43m", "share_of_atoms": 0.214, "formation_energy_eV_per_atom": -0.706, "structure_is_from": "the Materials Project"}, {"formula": "ReO2", "space_group": "Pbcn", "share_of_atoms": 0.054, "formation_energy_eV_per_atom": -1.69, "structure_is_from": "the Materials Project"}, {"formula": "N2", "space_group": "P4_2/mnm", "share_of_atoms": 0.036, "formation_energy_eV_per_atom": -0.047, "structure_is_from": "the Materials Project"}], "energy_above_that_mixture_meV_per_atom": 297}, "structure": {"cell": {"a": 6.868, "b": 8.452, "c": 13.128, "alpha": 78.48, "beta": 77.8, "gamma": 71.57}, "sites": [["Re", "2i", 0.0145, 0.4178, 0.252], ["C", "2i", 0.0989, 0.2008, 0.0414], ["C", "2i", 0.1218, 0.1056, 0.1401], ["C", "2i", 0.1541, 0.8537, 0.6056], ["C", "2i", 0.1837, 0.124, 0.9519], ["C", "2i", 0.2288, 0.9339, 0.1495], ["C", "2i", 0.2496, 0.6273, 0.5136], ["C", "2i", 0.2517, 0.948, 0.5231], ["C", "2i", 0.2931, 0.9542, 0.9619], ["C", "2i", 0.317, 0.858, 0.0601], ["C", "2i", 0.3514, 0.7128, 0.4289], ["C", "2i", 0.3535, 0.8754, 0.4338], ["O", "2i", 0.1656, 0.4454, 0.1361], ["N", "2i", 0.0259, 0.1793, 0.234], ["N", "2i", 0.0538, 0.9214, 0.695], ["N", "2i", 0.1551, 0.6949, 0.6017], ["H", "2i", 0.0075, 0.3316, 0.034], ["H", "2i", 0.1642, 0.1946, 0.8747], ["H", "2i", 0.2434, 0.0751, 0.5309], ["H", "2i", 0.2423, 0.5022, 0.5115], ["H", "2i", 0.2435, 0.8617, 0.2268], ["H", "2i", 0.4041, 0.726, 0.066], ["H", "2i", 0.4315, 0.9451, 0.3682], ["H", "2i", 0.4278, 0.6509, 0.3604], ["Cl", "2i", 0.0752, 0.3362, 0.6748], ["Cl", "2i", 0.2863, 0.3186, 0.3541], ["Cl", "2i", 0.3115, 0.481, 0.8022], ["Cl", "2i", 0.4008, 0.8603, 0.8498]], "relaxed_in": "r²SCAN+rVV10", "before_relaxation": {"source": "a measured one from the Crystallography Open Database", "space_group": "P-1", "cell": {"a": 7.118, "b": 8.537, "c": 13.231, "alpha": 79.16, "beta": 78.03, "gamma": 70.96}, "sites": [["Re", "2i", 0.0088, 0.4186, 0.2537], ["C", "2i", 0.0948, 0.1961, 0.0424], ["C", "2i", 0.1173, 0.1045, 0.1387], ["C", "2i", 0.1582, 0.8486, 0.6072], ["C", "2i", 0.1827, 0.1182, 0.9539], ["C", "2i", 0.2275, 0.9357, 0.1494], ["C", "2i", 0.2435, 0.6267, 0.5141], ["C", "2i", 0.25, 0.9391, 0.5276], ["C", "2i", 0.2929, 0.9527, 0.9649], ["C", "2i", 0.3172, 0.8597, 0.0611], ["C", "2i", 0.3432, 0.7095, 0.4316], ["C", "2i", 0.3486, 0.8688, 0.4376], ["O", "2i", 0.1509, 0.4467, 0.1391], ["N", "2i", 0.0186, 0.1811, 0.2335], ["N", "2i", 0.0568, 0.9171, 0.6987], ["N", "2i", 0.1553, 0.6936, 0.6019], ["H", "2i", 0.0116, 0.3125, 0.0436], ["H", "2i", 0.1729, 0.1717, 0.8844], ["H", "2i", 0.2535, 0.0425, 0.5408], ["H", "2i", 0.2548, 0.4955, 0.5121], ["H", "2i", 0.2553, 0.8613, 0.2171], ["H", "2i", 0.4116, 0.7452, 0.0699], ["H", "2i", 0.4199, 0.9313, 0.3792], ["H", "2i", 0.4262, 0.6525, 0.3758], ["Cl", "2i", 0.0745, 0.3376, 0.6724], ["Cl", "2i", 0.2726, 0.3127, 0.3547], ["Cl", "2i", 0.3088, 0.4798, 0.7979], ["Cl", "2i", 0.4053, 0.8573, 0.8533]]}}, "measured": ["Measured at an unlisted temperature: a = 7.118 Å, b = 8.537 Å, c = 13.231 Å, α = 79.16°, β = 78.03° and γ = 70.96° (Inorganic Chemistry, 2000; COD 4300029). The relaxed volume is 5.1% smaller. In the measured cell, the relaxed fractional coordinates put every atom but H within 0.13 Å of its measured place, and every H within 0.28 Å. A measured place of H is often rough, above all where it was found with X-rays, which hardly see H and put it too near the atom that it is bonded to."], "notes_on_the_results": {"notes": ["DFT reaches this structure both by itself and after a learned potential has taken the relaxation's first steps. No distortion of lower symmetry was looked for, except any that an order of spins or orbitals brings, so the crystal may be unstable against one.", "Its volume ends 5% smaller than in the measured structure from which it began. The calculation leaves out thermal and zero-point expansion.", "The strongest bonds, judged by their lengths, form separate ReC₁₁ON₃H₈Cl₄ groups, and the shortest contact between those is H–H at 2.47 Å. Between atoms other than H it is O–Cl at 3.28 Å.", "No moments survive from a start with parallel spins.", "The band gap is indirect, from a point near k = (0.45, 0.23, 0.26) to the zone-boundary point k = (0, 0.5, 0). The least direct gap lies at the zone-boundary point k = (0.5, 0.5, 0). Here k is in the reciprocal axes of the conventional cell.", "In our tests on crystals of molecules, so narrow a gap in r²SCAN+rVV10 was typically 25 to 40% narrower than HSE06's."]}, "run_times": {"relaxation_and_ground_state": ["The learned potential PET-MAD, first guess at the structure, which DFT may not use (56 atoms): 22 s on 4 vCPUs (Intel Xeon).", "r²SCAN+rVV10 single point, 3 runs (56 atoms): from 6 s (12 k-points) to 17 s (18 k-points, spin-polarised) on 16 vCPUs (AMD EPYC), summing to 37 s.", "r²SCAN+rVV10 relaxation, 5 runs (56 atoms): from 10 s (18 k-points, 2 steps) to 2.2 min (72 k-points, 2 steps) on 16 vCPUs, summing to 4.0 min.", "r²SCAN+rVV10 single point with band energies, 3 runs (56 atoms, 18 k-points): from 15 s (bands at 61 k-points) to 28 s (bands at 95 k-points) on 16 vCPUs, summing to 61 s.", "r²SCAN+rVV10+SOC single point with band energies (56 atoms, 12 k-points, bands at 12 k-points): 55 s on 16 vCPUs (Intel Xeon).", "Together these used 1.8 vCPU-hours."]}}